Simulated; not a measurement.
{"formula": "Li4Sc3NpTe8", "space_group": "R-3m", "property": "orbital make-up of the electronic states", "method": {"name": "r²SCAN+rVV10, with Löwdin's projections of the states", "program": "our DFT code", "known_error": "In our tests on 61 crystals, our DFT code and VASP agreed within 0.05 eV on a centre and 1 point on a share nine times in ten, but another choice of orbitals often changes a share by 10 to 60% of itself, and typically moves a centre by 0.1 eV, or by 0.3 for an early metal's d and 0.7 for a metal's p."}, "notes": ["Our DFT code projects the states on free atoms' orbitals, made orthogonal by Löwdin's method, and our own script averages over energy, so counts and shares are approximate.", "A shell's centre is the mean energy of the middle 80% of its filled states, over all its element's atoms, and its marks are the means around their 10% and 90% points. Its count includes its share of the bonds, so a formally empty shell has one too.", "Energies are from the valence-band top, and states are counted down to −12 eV, or −17 for Sc 3d, Np 6d, Te 5s and Te 5p. A shell may have gaps between its marks, so its centre is a mean and needn't be a level. Weight in a distant band can pull a mark far out, and the centre too.", "In reality the 5f states of Np are much changed by spin–orbit coupling and by correlation, which are left out, so their figures are only a rough guide.", "The shares of the highest filled and the lowest empty state are means over any states that are degenerate with them. Those within 0.3 eV can differ, since a flatter band nearby can outweigh that state.", "The rest of the states lies in shells that aren't named, such as most elements' outer s, or in no orbital, as between the atoms. Most metals' empty p shells aren't projected on, so their neighbours' counts and shares take in part of that weight.", "The d shells of Sc and Np are wide enough to take in part of the neighbours' states, so their weight in the filled states can be too high.", "These states are calculated without spin–orbit coupling, which would split Te 5p, and could mix or swap the make-up of the band edges.", "The remaining notes are on the crystal's structure and ground state.", "A partly filled 5f shell has several states in r²SCAN, and a calculation can end in one that is up to 0.1 eV per atom above the lowest, with another gap and another ranking of the magnetic orders.", "The ground state's moments on neptunium are the spins alone, without the orbital moments that spin–orbit coupling brings. The real moments on neptunium, and their order, may be quite different, or they may vanish.", "The ground state's two gaps alone don't show whether spin–orbit coupling has inverted the bands.", "With spin–orbit coupling a gap in r²SCAN+rVV10 is usually too narrow, unless the bands are inverted, so it needn't be nearer the real one than the gap without.", "r²SCAN+rVV10 can choose the wrong magnetic order, or give one to a crystal that really has none."], "caution": "The crystal's structure or ground state is in some doubt; see the notes after the results.", "structure": {"cell": {"a": 8.451, "c": 20.804}, "sites": [["Li", "3a", 0, 0, 0], ["Li", "9e", 0.5, 0, 0], ["Sc", "9d", 0.5, 0, 0.5], ["Np", "3b", 0, 0, 0.5], ["Te", "6c", 0, 0, 0.247], ["Te", "18h", 0.1588, 0.8412, 0.0834]], "relaxed_in": "r²SCAN+rVV10", "starting_structure": "a calculated one from the Alexandria database"}, "values": {"filled_shells": {"Sc 3d": {"electrons_per_atom": 1.6, "centre_eV": -2.74, "lower_mark_eV": null, "upper_mark_eV": -1.6}, "Np 6d": {"electrons_per_atom": 2.2, "centre_eV": null, "lower_mark_eV": null, "upper_mark_eV": -1.8}, "Np 5f": {"electrons_per_atom": 4.2, "centre_eV": -0.92, "lower_mark_eV": -2.0, "upper_mark_eV": -0.5}, "Te 5s": {"electrons_per_atom": 1.7, "centre_eV": -11.17, "lower_mark_eV": -11.7, "upper_mark_eV": -10.1}, "Te 5p": {"electrons_per_atom": 4.8, "centre_eV": -2.79, "lower_mark_eV": -4.2, "upper_mark_eV": -1.5}}, "shares_within_0.3_eV_of_the_valence_band_top_percent": {"Te 5p": 48, "Np 5f": 43, "Sc 3d": 6, "Np 6d": 2, "the rest": 2}, "shares_within_0.3_eV_of_the_conduction_band_bottom_percent": {"Sc 3d": 70, "Np 6d": 13, "Te 5p": 7, "Np 5f": 1, "the rest": 8}, "shares_of_the_highest_filled_state_percent": {"Te 5p": 63, "Np 5f": 35, "the rest": 2}, "shares_of_the_lowest_empty_state_percent": {"Sc 3d": 67, "Np 6d": 19, "Te 5p": 6, "the rest": 8}, "other_spins_edge_below_the_valence_band_top_eV": 0.64, "other_spins_edge_above_the_conduction_band_bottom_eV": 0.11, "top_and_bottom_have_opposite_spins": false}, "ground_state": {"method": "r²SCAN+rVV10", "program": "our DFT code", "energy_above_hull_meV_per_atom": 26, "magnetic_order": "ferromagnetic", "kind_of_order_is_decided_in_this_method": false}, "notes_on_the_results": {"notes": ["Part of Np 6d lies far down, among the s bands, which pull its lower mark down to −11.2 eV, and can pull its centre too, which comes out at −3.96 eV, so neither is given as a value.", "Part of Sc 3d lies far down, among the s bands, which pull its lower mark down to −7.1 eV, so that isn't given as a value.", "The remaining notes are on the crystal's structure and ground state.", "The magnetic order is undecided, since the states that were compared may fill their orbitals differently.", "In r²SCAN+rVV10, a gap as narrow as this crystal's is often half the real one, or less."]}, "run_times": {"this_property": ["Our DFT code, r²SCAN+rVV10 single point with density of states (16 atoms, 5×5×5 k-mesh, 8×8×8 k-mesh for the density of states, spin-polarised): 2.7 min on 16 vCPUs (Intel Xeon)."]}}